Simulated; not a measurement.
{"formula": "Mg5Al7O16", "space_group": "P2/m", "property": "magnetic moments under pressure", "method": {"name": "r²SCAN, from cells of slightly less and more volume with the shape and atoms relaxed, at 0 K", "program": "dft", "known_error": "In our tests of r²SCAN on three strongly magnetic metals, the net moment's fall with pressure was within 12% of the measured one in two of them, but three times too small in YFe₂, and in 29 crystals whose d ln m/d ln V was 1 or more, another meta-GGA found no magnetic order in half, and typically differed by a factor of two in the rest."}, "notes": ["The remaining notes are on the crystal's structure and ground state.", "Without a U, r²SCAN can turn an insulating oxide or halide with moments into a metal.", "r²SCAN can give a metal moments that are too large, or that the real one lacks, and can choose the wrong order."], "caution": "The crystal's structure or ground state is in some doubt; see the notes after the results.", "structure": {"cell": {"a": 5.748, "b": 5.74, "c": 8.161, "beta": 90.94}, "sites": [["Mg", "1a", 0, 0, 0], ["Mg", "2m", 0.2464, 0, 0.3772], ["Mg", "2n", 0.2482, 0.5, 0.1261], ["Al", "1d", 0.5, 0, 0], ["Al", "1f", 0, 0.5, 0.5], ["Al", "1h", 0.5, 0.5, 0.5], ["Al", "4o", 0.257, 0.2504, 0.7473], ["O", "2m", 0.0419, 0, 0.7507], ["O", "2m", 0.4818, 0, 0.7629], ["O", "2n", 0.0305, 0.5, 0.7357], ["O", "2n", 0.4777, 0.5, 0.7313], ["O", "4o", 0.2504, 0.2789, 0.5126], ["O", "4o", 0.2671, 0.2333, 0.9795]], "relaxed_in": "r²SCAN", "starting_structure": "a calculated one from the Materials Project"}, "values": {"log_moment_slope_with_log_volume": null, "hydrostatic_bulk_modulus_GPa": 188}, "ground_state": {"method": "r²SCAN", "program": "dft", "energy_above_hull_meV_per_atom": 56, "magnetic_order": "ferromagnetic", "kind_of_order_is_decided_in_this_method": false}, "notes_on_the_results": {"notes": ["With 2% less and more volume (steps of 0.02 in ln V), and the shape and atoms relaxed, in the same magnetic order, the pressure changes by +3.92 and −3.62 GPa, which is a bulk modulus of 188 GPa. Each 1% of volume changes a by 0.35%, b by 0.34% and c by 0.31%, and the angles too.", "The moments are too weak for a slope, at 0.040 μB per atom. From the squeezed cell to the stretched one, the integral of the spin density's size is 0.040, 0.040 and 0.040 μB per atom.", "The remaining notes are on the crystal's structure and ground state.", "The magnetic order is undecided, since no order with opposed spins was tried.", "The ground state's Fermi level lies about 0.2 eV below a gap of about 5.8 eV, with 1 hole between them for every 28 atoms. A functional without exact exchange, or a high symmetry, can spread out a carrier that the real crystal traps."]}, "run_times": {"this_property": ["r²SCAN relaxation in a fixed cell, 9 runs (28 atoms, 350 k-points, spin-polarised): from 47 s (3 steps) to 2.2 min (5 steps) on 16 vCPUs, summing to 12 min."]}}